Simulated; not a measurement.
{"formula": "Ca2ScMoO6", "space_group": "P2_1/c", "property": "magnetic ground state among collinear orders", "method": {"name": "r²SCAN+U (U = 2.7 eV on Mo)", "program": "dft", "known_error": "On oxides and halides with a U in our tests, it told rightly whether a magnet has a net moment or is an antiferromagnet in 158 of 184, missed measured ordered moments by 0.3 μB on average, and gave an order to 10 of 11 that really have none. Its competing phases and elements may have used one too. Put on one zero, their energies agreed within 0.13 meV per atom in nine of ten, but about one magnetic run in fifty ended in another state."}, "notes": ["The moments are spins alone, and a site's is that within a sphere whose radius is about 0.4 of its atom's shortest bond. That holds only a third to three quarters of a 4d or 5d ion's spin.", "The gap in r²SCAN+U may be too narrow, but a U on Mo or W can also open a gap in a crystal that is really a metal.", "A U can give moments to a compound with one d electron that really has none, as it does the metal SrVO₃, and VO₂, whose ions really pair."], "caution": "Some of these results are doubtful; see the notes after them.", "values": {"magnetic_order": "ferromagnetic", "kind_of_order_is_decided_in_this_method": false, "net_moment_μB_per_formula_unit": 1.0, "magnetisation_T": 0.097, "site_moments_μB": {"Mo": 0.53}, "list_of_orders": [{"order": "parallel spins", "energy_meV_per_magnetic_atom": 0}, {"order": "spins opposed in all of the Mo–Mo pairs at 5.44 Å, none at 5.53 Å and none at 5.63 Å", "energy_meV_per_magnetic_atom": 1.0}, {"order": "spins opposed in all of the Mo–Mo pairs at 5.44 Å, all at 5.53 Å and none at 5.63 Å", "energy_meV_per_magnetic_atom": 1.9}, {"order": "spins opposed in none of the Mo–Mo pairs at 5.44 Å, half at 5.53 Å and all at 5.63 Å", "energy_meV_per_magnetic_atom": 2.5}]}, "structure": {"cell": {"a": 5.444, "b": 5.632, "c": 9.607, "beta": 125.09}, "sites": [["Ca", "4e", 0.2431, 0.0535, 0.7518], ["Sc", "2a", 0, 0, 0], ["Mo", "2d", 0.5, 0, 0.5], ["O", "4e", 0.1685, 0.1877, 0.455], ["O", "4e", 0.2554, 0.7047, 0.4485], ["O", "4e", 0.3497, 0.0333, 0.2554]], "relaxed_in": "r²SCAN+U (U = 2.7 eV on Mo)", "starting_structure": "a calculated one from the Alexandria database"}, "ground_state": {"method": "r²SCAN+U", "program": "dft", "energy_above_hull_meV_per_atom": 0}, "notes_on_the_results": {"notes": ["By their coarse meshes of k-points, the list's energies can be several meV off.", "The magnetic order is undecided, since the lowest states are too close to rank with confidence. One of them has opposed spins and no net moment, and the values are for another.", "This is the lowest state found from nine collinear starts. The list's distances and energies, per Mo, are from rougher runs with fewer k-points, on the structure relaxed from parallel spins. With the full k-points, and relaxed only where that promised a gain, the best other state lies 1.0 meV per Mo higher. The gap depends on the order: in r²SCAN+U and on the same k-points, another state, with opposed spins and no net moment, has a gap that is 0.37 eV wider. The list leaves out further states, from +2.5 up.", "The electrons with a U may settle in several states, and this is the lowest that a search found in this cell."]}}